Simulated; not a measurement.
{"formula": "MgCoTeO6", "space_group": "P312", "property": "magnetic ground state among collinear orders", "method": {"name": "r²SCAN+U (U = 2.3 eV on Co)", "program": "dft", "known_error": "On oxides and halides with a U in our tests, it told rightly whether a magnet has a net moment or is an antiferromagnet in 158 of 184, missed measured ordered moments by 0.3 μB on average, and gave an order to 10 of 11 that really have none. Its competing phases and elements may have used any of our builds. Put on one zero, their energies agreed within 0.13 meV per atom in nine of ten, but about one magnetic run in fifty ended in another state."}, "notes": ["The moments are spins alone, and a site's is that within a sphere whose radius is about 0.4 of its atom's shortest bond.", "The values with spin–orbit coupling rest on a further run, with no atom moved and the spins started along c. All the others leave it out.", "In our tests on oxides, the gap in r²SCAN with a U missed measured ones by 0.5 eV on average, and was about as often too wide as too narrow."], "caution": "Some of these results are doubtful; see the notes after them.", "values": {"magnetic_order": "antiferromagnetic", "kind_of_order_is_decided_in_this_method": true, "net_moment_μB_per_formula_unit": 0.0, "site_moments_μB": {"Co": [0.94, -0.94]}, "with_spin_orbit": {"sizes_of_spin_moments_μB": {"Co": 0.94}}, "without_it_on_the_same_k_points": {"sizes_of_spin_moments_μB": {"Co": 0.94}}, "list_of_orders": [{"order": "the ground state's order (spins opposed in all of the Co–Co pairs at 4.52 Å and 2/3 at 4.93 Å)", "energy_meV_per_magnetic_atom": -6.5}, {"order": "spins opposed in half of the Co–Co pairs at 4.52 Å and 2/3 at 4.93 Å", "energy_meV_per_magnetic_atom": -5.4}, {"order": "spins opposed in none of the Co–Co pairs at 4.52 Å and 2/3 at 4.93 Å", "energy_meV_per_magnetic_atom": -4.0}, {"order": "spins opposed in all of the Co–Co pairs at 4.52 Å and none at 4.93 Å", "energy_meV_per_magnetic_atom": -2.9}, {"order": "parallel spins", "energy_meV_per_magnetic_atom": 0}]}, "structure": {"cell": {"a": 4.928, "c": 4.519}, "sites": [["Mg", "1a", 0, 0, 0], ["Co", "1d", "1/3", "2/3", 0.5], ["Te", "1f", "2/3", "1/3", 0.5], ["O", "6l", 0.0077, 0.3581, 0.7282]], "relaxed_in": "r²SCAN+U (U = 2.3 eV on Co)", "starting_structure": "a guess, made by putting other elements into a structure that a learned potential had relaxed, and scaling its cell"}, "ground_state": {"method": "r²SCAN+U", "program": "dft", "energy_above_hull_meV_per_atom": 48}, "notes_on_the_results": {"notes": ["By their coarse meshes of k-points, the list's energies can be several meV off.", "Spins are opposed in all of the Co–Co pairs at 4.52 Å and in 2/3 at 4.93 Å. The spins form alternating (101) layers, 3.1 Å apart.", "This is the lowest state found from 11 collinear starts. The list's distances and energies, per Co, are from rougher runs with fewer k-points, on the structure relaxed from parallel spins. With the full k-points, and relaxed only where that promised a gain, this state lies 6.5 meV per Co below parallel spins. Relaxing this order promised next to no gain, so its structure is the one to which the parallel start relaxed. The list leaves out the state without moments, which lies at +330.", "The electrons with a U may settle in several states, and this is the lowest that a search found in this cell. A run that starts from free atoms' orbitals, with high parallel spins, ends instead in a metal with moments of 3.2 μB. That lies 171 meV per atom above the lowest state that a search of the orbitals finds, with both on a starting guess that a learned potential had relaxed and DFT hadn't."]}}